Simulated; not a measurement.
{"fragment": "cyclo[CH2CH2CH2CH2CH2CH2CHCH]", "formula": "C8H14", "face": "θ-CuAl₂(101)", "about": "Part of a network of reactions for the thermal atomic layer deposition of CuAl2 on itself. The slab was cut from the crystal at rev-vdW-DF2's lattice (a = 6.044, c = 4.870 Å), and is 6.3 Å thick, with its lowest 42% of atoms held and Al and Cu outermost. In rev-vdW-DF2 its surface energy is 20% above that of the lowest face that was tried, (001), at chemical potentials midway between those of the film's equilibria with its two neighbouring solids. In rev-vdW-DF2's tests of this slab with Cl, CO and an adatom, a finer k-mesh than the energies' moved an energy of adsorption by up to 0.03 eV (2.5%), a wider cell (where the site was the same) by 0.01 eV (1.1%), and more held layers by 0.11 eV (10.4%), where the percentages are of those energies' mean size. By rev-vdW-DF2's static energies this ending would take up more Al even at the film's Al-poor limit, so a lone fragment here binds to a face that would probably be partly covered. The film is taken to be this form of the crystal, though it may grow in another, or be amorphous.", "method": "Plane-wave PAW DFT. rev-vdW-DF2 made the structures and vibrations, from starts that learned potentials proposed, and r²SCAN+rVV10, optB88-vdW and RPBE are single points on those structures. optB88-vdW is close kin to rev-vdW-DF2, so their agreement shows little, and RPBE has no dispersion, so it binds large fragments too weakly. A star marks what is adsorbed. Each fragment is alone in its cell on a clean face, where a film that grows is crowded and rough. Energies are electronic, with no zero-point energy unless they say so. The slab is Al48Cu24, with its lowest 30 atoms held, in a cell of 1.41 nm² by 25 Å, with a dipole correction. Its k-mesh is 2×2 shifted for structures and 3×3 shifted for energies, which are extrapolated from a Gaussian smearing of 0.2 eV. Each energy had a search for lower electronic states. rev-vdW-DF2's also tested for a magnet, and the other methods have spin only where it found one. Free molecules and solids were relaxed in rev-vdW-DF2 too, in cells and meshes of their own, and each method has one cutoff for them and the slab. Atoms count as bonded within 1.22 times the sum of their covalent radii plus 0.1 Å, and hollows of different stacking aren't told apart. Wavenumbers are with the slab held still, so by the reduced mass the stretch of a bond to one of its atoms is too low, by up to about half where that atom is much the lighter.", "search": "The learned potential PET-MAD relaxed 112 starts, which were made by docking it at random sites. It then tried 96 changes to the lowest. Another learned potential relaxed 144 more starts. DFT relaxed 5 of the proposed structures.", "known_errors": ["Against 9 binding energies of H, O and small molecules on Ru, Rh and Ir, derived from measurements, the mean absolute error was 0.33 eV (29% of the mean size) in rev-vdW-DF2, 0.49 (43%) in r²SCAN+rVV10, 0.33 (29%) in optB88-vdW and 0.29 (25%) in RPBE. In rev-vdW-DF2, all of them were too strong. RPBE's error is mostly that of NH₃ and two alkanes, which it binds too weakly or not at all. In rev-vdW-DF2, 7 differences between them of over 0.2 eV (0.61 on average) were 25% off, and 100% had the right sign. So rev-vdW-DF2 missed our pass mark (0.2 eV and 25%, with differences under 50% off and 85% right in sign). Trends between faces are barely tested. No measured case had a halogen, a precursor or a large ligand, or was on Mo or a compound.", "A random 75 early fragments were searched again, about three times as hard and from another seed. In rev-vdW-DF2 that found a state over 0.1 eV lower (3% of a mean formation energy) in 6 of them, by at most 0.8 eV. The larger ones among them had had about 50 to 65 starts on PET-MAD, where later ones have 112."], "adsorption_energy_eV": {"reaction": "cyclo[CH2CH2CH2CH2CH2CH2CHCH](g) → cyclo[CH2CH2CH2CH2CH2CH2CHCH]*", "rev-vdW-DF2": -0.7, "r²SCAN+rVV10": -0.82, "optB88-vdW": -0.78, "RPBE": 0.11, "range": "0.93 eV, 154% of their mean size (0.12 eV without RPBE)", "signs": "differ, but only by RPBE's"}, "formation_energy_eV": {"reaction": "8 CH4(g) → cyclo[CH2CH2CH2CH2CH2CH2CHCH]* + 9 H2(g)", "rev-vdW-DF2": 6.16, "r²SCAN+rVV10": 6.91, "optB88-vdW": 6.05, "RPBE": 8.18, "range": "2.13 eV, 31% of their mean size (0.86 eV without RPBE)", "signs": "agree"}, "desorption": {"about": "Whole, by detailed balance with an ideal gas, assuming that every collision sticks with no barrier, on 15 sites a nm². It may react sooner. The adsorbate's atoms vibrate harmonically on a rigid slab, with imaginary modes and those under 50 cm⁻¹ raised to that, which understates the entropy of what is loosely bound.", "°C": [200, 300, 400], "rev-vdW-DF2_zero_point_change_on_adsorbing_eV": 0.01, "free_energy_of_adsorption_at_10_Pa_eV": {"rev-vdW-DF2": [0.59, 0.84, 1.1], "r²SCAN+rVV10": [0.47, 0.73, 0.98], "optB88-vdW": [0.51, 0.77, 1.02]}, "log10_rate_constant_per_s": {"rev-vdW-DF2": [10.1, 11.3, 12.0], "r²SCAN+rVV10": [8.9, 10.2, 11.1], "optB88-vdW": [9.3, 10.6, 11.4], "range": [1.2, 1.1, 0.9]}, "unbound_at_this_structure_or_too_weakly_bound_for_a_rate_in": ["RPBE"]}, "in_rev-vdW-DF2": {"bonded": "no bond to the slab", "bonds_to_the_slab_Å": "none, and the nearest contact is 2.58 Å", "own_bonds_Å": {"C1–C3": 1.36, "C3–C5": 1.5, "C5–C8": 1.54, "C8–C11": 1.53, "C11–C14": 1.54, "C14–C17": 1.54, "C1–C20": 1.5, "C17–C20": 1.55}, "bader_charge_e": -0.06, "bader_charges_e": {"C1": -0.06, "C3": -0.19, "C5": 0.03, "C8": 0.05, "C11": 0.04, "C14": 0.04, "C17": 0.06, "C20": 0.03}, "work_function_eV": {"clean": 4.6, "with_it": 3.91}, "largest_move_of_a_slab_atom_Å": 0.09, "wavenumbers_cm-1": "11 32 39 53 76 81 168 190 239 251 310 346 428 468 523 563 709 757 769 817 840 863 882 945 960 969 981 1006 1052 1080 1103 1114 1159 1203 1219 1229 1250 1263 1290 1298 1322 1327 1339 1345 1380 1423 1430 1435 1436 1443 1450 1577 2883 2915 2918 2923 2924 2931 2950 2952 2958 2962 2969 2973 3004 3030", "poses_and_their_eV_above_it_on_the_structures_mesh": [["no bond to the slab", 0.0], ["no bond to the slab", 0.03], ["no bond to the slab", 0.06], ["C to 1 Al (×2)", 0.3]], "structure_Å": "C1 0.00 0.00 2.66; H2 -0.28 -1.06 2.55; C3 1.30 0.33 2.47; H4 2.02 -0.48 2.30; C5 1.88 1.69 2.75; H6 1.12 2.47 2.55; H7 2.73 1.90 2.09; C8 2.35 1.80 4.22; H9 2.67 2.84 4.38; H10 3.25 1.17 4.36; C11 1.30 1.41 5.27; H12 1.14 0.32 5.25; H13 1.73 1.63 6.25; C14 -0.07 2.12 5.13; H15 0.04 3.06 4.56; H16 -0.40 2.43 6.14; C17 -1.20 1.28 4.53; H18 -1.29 0.34 5.10; H19 -2.15 1.82 4.67; C20 -1.09 0.96 3.02; H21 -0.96 1.91 2.47; H22 -2.05 0.54 2.68"}, "run_times": ["a search for a fragment's poses with the learned potential PET-MAD (94 atoms): 652 s on 16 vCPUs (AMD EPYC).", "relaxations with a learned potential, and not DFT (94 atoms): 28 s on one shared H100.", "rev-vdW-DF2 relaxation of a slab, 6 runs (72 to 94 atoms): 53 to 434 s each on 16 vCPUs (AMD EPYC, Intel Xeon).", "rev-vdW-DF2 single point on a slab, with a search for lower electronic states, 3 runs (72 to 94 atoms): 18 to 295 s each on 16 vCPUs (AMD EPYC, Intel Xeon).", "r²SCAN+rVV10 single point on a slab, with a search for lower electronic states, 2 runs (72 to 94 atoms): 126 to 322 s each on 16 vCPUs (AMD EPYC, Intel Xeon).", "optB88-vdW single point on a slab, with a search for lower electronic states, 2 runs (72 to 94 atoms): 32 to 50 s each on 16 vCPUs (AMD EPYC, Intel Xeon).", "RPBE single point on a slab, with a search for lower electronic states, 2 runs (72 to 94 atoms): 27 to 96 s each on 16 vCPUs (AMD EPYC, Intel Xeon).", "rev-vdW-DF2 force constants of an adsorbate by finite differences in the DFT code, 4 runs (94 atoms): 479 to 1,128 s each on 16 vCPUs (AMD EPYC, Intel Xeon)."]}